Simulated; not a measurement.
{"formula": "MnCr2O4", "space_group": "Fd-3m", "property": "surface energy and band edges", "of": {"face": "(1 1 0)", "terminations": ["MnCrO2, with O at 1.33 Å beneath it as cut", "O, with Cr at 0.17 Å beneath it as cut"]}, "method": {"name": "r²SCAN+U (U = 1.7 eV on Mn and 1 eV on Cr) on a slab", "program": "dft"}, "notes": ["Those differ slightly, which adds to the error of any difference between the runs, and can by itself fail a check.", "The cut breaks 15.8 Cr–O (2.00 Å) and 4.0 Mn–O (2.04 Å) bonds per nm², for the two new faces together.", "The slab's two sides differ, so its energy and stress are their means, and any pair of numbers is in the order of the terminations.", "With a U, the d or f electrons at a face may have several states, and no other was sought.", "The slab is bare and stoichiometric. A learned potential (PET-OMat) chose its cut.", "The remaining notes are on the crystal's structure and ground state.", "In our tests on oxides, the gap in r²SCAN with a U missed measured ones by 0.5 eV on average, and was about as often too wide as too narrow.", "r²SCAN+U can choose the wrong magnetic order, or give one to a crystal that really has none."], "caution": "Some of these results are doubtful; see the notes after them.", "values": {"mean_surface_energy_J_per_m2": null, "ionisation_energy_eV": null, "electron_affinity_eV": null}, "structure": {"origin_choice": 2, "cell": {"a": 8.45}, "sites": [["Mn", "8a", 0.125, 0.125, 0.125], ["Cr", "16d", 0.5, 0.5, 0.5], ["O", "32e", 0.2641, 0.2641, 0.2641]], "relaxed_in": "r²SCAN+U (U = 1.7 eV on Mn and 1 eV on Cr)", "starting_structure": "a measured one from the Crystallography Open Database", "slab": {"atoms": 84, "thickness_A": 17.9, "surface_cell": {"a": 5.98, "b": 8.45, "gamma": 90.0}}}, "ground_state": {"method": "r²SCAN+U", "program": "dft", "energy_above_hull_meV_per_atom": 0, "magnetic_order": "ferrimagnetic"}, "notes_on_the_results": {"notes": ["As cut, the slab has an electric field inside, from a polar cut or from charge that passes between its sides, and it wasn't relaxed. Another termination of this face needn't have one. Such a field tilts a slab's levels, and makes its energy depend on its thickness. So its figures are unreliable, and none is given as a value.", "The remaining notes are on the crystal's structure and ground state.", "The lowest calculated mixture of competing phases rests on the fitted energy of Cr, with which that metal's compounds are usually off by 0.1 eV for each of its atoms, and seldom by over 0.3. Alloys and other metal-rich compounds of Cr are left out in r²SCAN+U, and one of them might lower the mixture."], "on_the_method": {"known_error": "None applies, since it gives no value."}}, "run_times": {"this_property": ["The learned potential PET-OMat, first guess at the structure, which DFT may not use (14 atoms): 8 s on 4 vCPUs (Intel Xeon).", "The learned potential PET-OMat, screening and relaxations of candidate slabs, 4 runs (at most 96 atoms): from 48 s (1 face) to 5.7 min (7 faces) on 16 vCPUs, summing to 11 min.", "r²SCAN+U relaxation in a fixed cell (84 atoms, 4 k-points, spin-polarised, cell with vacuum, 5 steps): 7 s on one H100 GPU.", "r²SCAN+U relaxation in a fixed cell, 3 runs (spin-polarised, cell with vacuum): from 2.5 min (84 atoms, 6 k-points, 8 steps) to 4.8 min (140 atoms, 12 k-points, 3 steps) on 16 vCPUs (AMD EPYC), summing to 10 min.", "r²SCAN+U single point, 14 runs (spin-polarised): from 36 s (28 atoms, 105 k-points) to 8.6 min (84 atoms, 70 k-points, cell with vacuum) on 16 vCPUs (AMD EPYC), summing to 37 min.", "r²SCAN+U single point, 4 runs (spin-polarised): from 14 s (14 atoms, 80 k-points) to 21 s (14 atoms, 108 k-points) on 4 vCPUs, summing to 70 s.", "r²SCAN+U single point, 2 runs (98 atoms, 60 k-points, spin-polarised, cell with vacuum): 11 min each on 32 vCPUs (AMD EPYC).", "r²SCAN+U single point with band energies, 2 runs (140 atoms, spin-polarised, cell with vacuum): 5.8 min (15 k-points, bands at 18 k-points) and 12 min (9 k-points, bands at 16 k-points) on 16 vCPUs (AMD EPYC).", "r²SCAN+U single point with band energies (14 atoms, 4×4×4 k-mesh, bands at 1 k-point, spin-polarised): 9 s on 4 vCPUs (AMD EPYC).", "HSE06 single point (14 atoms, 4×4×4 k-mesh, spin-polarised): 18 s on 16 vCPUs (AMD EPYC).", "HSE06 single point, 2 runs (84 atoms, spin-polarised, cell with vacuum): 82 min (4 k-points) and 1.9 h (6 k-points) on 32 vCPUs (AMD EPYC).", "r²SCAN+U single point, 2 runs (70 atoms, spin-polarised, cell with vacuum): 3.7 min (16 k-points) and 24 min (100 k-points) on 16 vCPUs (AMD EPYC).", "Together these used 145 vCPU-hours and 7 s of an H100.", "These runs were for 6 cuts of its faces together."]}}